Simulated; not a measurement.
{"material": "amorphous SiO₂/largely crystalline HfO₂ with an oxide layer of 50% Ac and 50% Zr", "family": "dipole layers between amorphous silica and largely crystalline hafnia", "design": {"dopant": "Zr", "codopant": "Ac", "share": 50}, "added_cations_1e14_per_cm2": {"Ac": 3.63, "Zr": 3.63}, "method": "Learned potentials made this structure. NEP89 quenched the two films, and PET-MAD relaxed them, and then, with every mass set to 25 u, melted the middle of the stack at 5000 K, held it at 3200 K for 4.5 ps, cooled it to 1400 K in 9 ps and then to 100 K, and relaxed it. r²SCAN at 500 eV (PAW, Γ point, dipole correction) then relaxed it for up to 12 steps, towards 0.12 eV/Å. Atoms tagged 0 stayed where the potentials put them, and those tagged 2 moved as one body. The undoped stacks' and crystalline oxides' values were calculated beforehand in the DFT code, with the same PAW files. A threshold shift is the vacuum step of a blank, which is the same stack with a layer of HfO₂, less this stack's.", "check_against_measurements": "This method missed its check: for six elements, differences between mean shifts were 0.32 V off, where 0.25 was allowed and predicting no change gives 0.44. That supports a large change's direction, and not its size. The other quantities are unchecked. No measured shift was compared for Ac. No measured shift was compared for Zr.", "limits": "There is no silicon channel, gate metal or fixed charge, and the layer was put at the interface by hand. The potentials have no explicit long-range electrostatics. PET-MAD's energies favour large dipoles more than r²SCAN's do, so it probably exaggerates differences between layers. The slab's free faces can set its gap. The melt's height is fixed by an assumed volume for each oxide, which the added thickness mostly repeats.", "note": "This is one small glass. Its step scatters from glass to glass by 0.6 to 1.2 V, depending on the layer, so only the mean of many is a prediction. A state's shares are as the DFT code divides it among the atoms, and another division would give other shares.", "zero_of_the_shifts": "The blank only adds HfO₂ to HfO₂, which should shift nothing, yet its vacuum step lies 0.26 ± 0.05 V from that of the stack with no layer, for an unknown cause. So the zero of these shifts is unsure by about that much, and those from the blank were mostly more negative than the measured ones.", "threshold_shift_of_all_cells_V": {"mean": -0.488, "standard_error": 0.071, "cells": 126, "mean_from_the_stack_with_no_layer": -0.225}, "r2SCAN": {"vacuum_step_hafnia_less_silica_eV": -0.088, "slab_gap_eV": 2.714, "highest_filled_state_shares": {"O": 0.95, "Si": 0.02, "Hf": 0.01, "Zr": 0.01, "Ac": 0.02}, "lowest_empty_state_shares": {"O": 0.51, "Si": 0.49, "Hf": 0.0, "Zr": 0.0, "Ac": 0.0}, "threshold_shift_V": -1.282, "largest_force_left_eV_per_angstrom": 0.088, "dopants": {"Ac": {"effective_coordination_number": 6.42, "oxygen_bond_angstrom": 2.563, "share_of_its_oxygens_on_Si": 0.46, "share_of_its_oxygens_on_Hf": 0.58}, "Zr": {"effective_coordination_number": 5.7, "oxygen_bond_angstrom": 2.102, "share_of_its_oxygens_on_Si": 0.52, "share_of_its_oxygens_on_Hf": 0.48}}, "Si_O_Si_bridges": 40, "oxygens_on_one_Si": 15, "O_O_bonds": 0}, "structure_from_the_learned_potentials": {"cell_angstrom": [10.5, 10.5, 30.0], "elements": "O O Si O O O O Si Si O O Si O O O Si O O Si Si Si O O Si O O O Si O O Si Si O O O O O Si Si O O O Si Si O O Si O O Si O O O O O O O O O Si O Si Si O O O O Si Si O O Si Hf O O O Hf Hf O O O Hf O Hf O Hf Hf O O Hf Hf O O O O Hf O O O O Hf Hf O Hf Hf O O O O O O O O O Hf Hf Hf Hf O O O O O Hf O O Hf O O O O Hf O O O Hf Hf O O O Hf O O O O O Zr O Zr O Ac O O O Ac Ac Zr O O O O O Ac O O Zr", "tags": "1000101110101100011011011111001100111011010100010001010111100101000010001122121211112122222221222112121221121122111212221221111111121222112212211111111111111111111111", "positions_angstrom": [[7.777, 1.365, 13.541], [0.514, 7.755, 8.256], [7.578, 5.099, 6.294], [5.448, 2.96, 7.649], [10.255, 9.324, 10.551], [6.96, 9.418, 6.077], [10.38, 7.569, 15.44], [7.316, 5.84, 15.632], [2.664, 0.49, 9.73], [1.35, 4.02, 5.71], [3.508, 4.308, 15.45], [0.034, 3.964, 6.694], [1.22, 1.106, 10.096], [4.855, 10.156, 13.102], [3.249, 5.728, 5.94], [6.077, 6.374, 8.548], [7.47, 6.648, 5.721], [9.961, 6.578, 10.104], [10.241, 0.429, 10.329], [3.808, 7.034, 6.704], [5.234, 3.23, 11.326], [5.664, 4.632, 12.054], [5.039, 7.69, 5.876], [9.352, 1.083, 13.27], [1.799, 4.793, 12.0], [9.611, 1.182, 11.629], [6.305, 2.085, 10.607], [5.354, 6.212, 11.511], [6.71, 7.757, 7.981], [0.316, 5.029, 7.886], [6.391, 0.628, 9.982], [3.718, 0.732, 12.6], [4.504, 6.445, 8.078], [2.979, 3.756, 7.781], [9.84, 10.136, 13.838], [3.417, 0.116, 11.11], [9.325, 7.728, 12.469], [4.164, 3.02, 8.606], [10.306, 7.78, 11.208], [10.173, 2.192, 14.237], [4.05, 3.232, 5.458], [1.98, 5.951, 9.599], [5.555, 2.891, 6.042], [0.975, 6.324, 15.556], [9.461, 0.794, 8.888], [3.743, 1.508, 9.014], [9.966, 0.881, 7.359], [6.414, 9.897, 10.976], [0.534, 10.145, 7.046], [2.902, 4.169, 6.19], [2.411, 9.718, 8.786], [6.181, 6.26, 10.131], [6.595, 4.036, 5.53], [4.379, 2.281, 12.336], [0.008, 2.388, 7.082], [7.128, 9.306, 13.663], [5.778, 7.597, 12.298], [3.783, 6.398, 11.408], [0.375, 4.81, 15.257], [0.559, 6.25, 8.897], [9.084, 4.483, 6.129], [6.032, 9.185, 12.504], [1.488, 8.949, 7.7], [4.457, 3.759, 10.008], [8.576, 0.774, 6.549], [6.12, 1.372, 5.867], [6.996, 5.216, 7.83], [7.029, 0.372, 6.803], [2.198, 6.114, 11.217], [2.605, 8.134, 6.814], [6.599, 0.377, 8.428], [6.583, 7.89, 6.357], [1.689, 1.809, 18.852], [5.675, 0.395, 18.594], [6.589, 5.516, 24.534], [1.67, 0.268, 22.728], [7.106, 1.862, 19.163], [2.781, 9.015, 23.01], [8.827, 5.48, 20.675], [9.447, 3.767, 22.53], [8.357, 4.805, 16.352], [4.503, 3.816, 20.313], [3.256, 7.418, 18.837], [9.732, 3.526, 20.395], [4.147, 2.018, 24.499], [1.818, 8.886, 19.394], [0.195, 0.265, 24.116], [4.2, 0.269, 22.534], [9.396, 2.018, 24.49], [2.784, 2.018, 23.019], [8.031, 5.516, 23.007], [9.394, 5.521, 24.486], [6.59, 9.011, 24.535], [8.321, 1.929, 20.865], [1.338, 2.017, 24.542], [5.446, 0.263, 24.119], [4.198, 3.765, 22.535], [3.064, 8.997, 20.93], [3.13, 0.051, 18.946], [6.916, 3.764, 22.728], [4.692, 7.408, 20.344], [5.444, 7.263, 24.113], [8.595, 7.688, 18.717], [5.445, 3.764, 24.12], [8.033, 2.015, 23.012], [8.608, 3.326, 18.769], [5.632, 5.554, 20.445], [1.667, 3.766, 22.729], [7.703, 6.224, 14.127], [3.189, 2.025, 17.343], [9.445, 7.265, 22.523], [6.917, 0.265, 22.725], [0.762, 7.03, 19.534], [8.342, 9.046, 20.968], [2.036, 5.567, 18.981], [0.192, 3.766, 24.118], [7.275, 8.929, 17.774], [2.781, 5.518, 23.013], [1.337, 5.519, 24.536], [9.449, 0.27, 22.528], [1.36, 7.47, 11.627], [4.195, 7.264, 22.529], [6.59, 2.013, 24.539], [4.549, 0.267, 20.454], [0.326, 1.768, 20.414], [0.638, 10.421, 18.57], [9.569, 0.124, 20.352], [5.672, 2.015, 20.651], [3.068, 2.2, 20.492], [5.844, 7.609, 18.512], [0.357, 9.112, 20.763], [0.192, 7.266, 24.11], [0.884, 3.931, 19.239], [1.664, 7.266, 22.718], [4.147, 9.014, 24.485], [8.031, 9.015, 23.005], [4.248, 0.248, 17.098], [8.403, 9.669, 16.074], [6.915, 7.265, 22.717], [1.339, 9.013, 24.535], [9.537, 7.466, 20.465], [9.396, 9.017, 24.48], [4.145, 5.519, 24.49], [3.673, 4.462, 18.434], [2.532, 0.992, 13.608], [2.265, 6.732, 14.676], [9.58, 3.171, 16.102], [3.01, 5.409, 20.818], [8.684, 8.044, 14.343], [2.835, 9.44, 16.476], [2.004, 3.513, 13.861], [5.745, 9.548, 16.314], [8.081, 1.883, 16.293], [5.585, 9.12, 20.687], [3.957, 7.173, 16.278], [0.543, 10.258, 15.927], [7.023, 0.533, 15.241], [1.629, 6.252, 17.074], [5.897, 3.401, 18.533], [7.478, 7.319, 16.325], [0.491, 2.157, 17.073], [5.862, 5.287, 16.166], [7.282, 5.536, 18.614], [5.319, 1.644, 15.906], [8.236, 0.133, 18.786], [4.599, 3.462, 16.754]]}, "structure_after_r2SCAN": {"cell_angstrom": [10.5, 10.5, 30.0], "elements": "O O Si O O O O Si Si O O Si O O O Si O O Si Si Si O O Si O O O Si O O Si Si O O O O O Si Si O O O Si Si O O Si O O Si O O O O O O O O O Si O Si Si O O O O Si Si O O Si Hf O O O Hf Hf O O O Hf O Hf O Hf Hf O O Hf Hf O O O O Hf O O O O Hf Hf O Hf Hf O O O O O O O O O Hf Hf Hf Hf O O O O O Hf O O Hf O O O O Hf O O O Hf Hf O O O Hf O O O O O Zr O Zr O Ac O O O Ac Ac Zr O O O O O Ac O O Zr", "tags": "1000101110101100011011011111001100111011010100010001010111100101000010001122121211112122222221222112121221121122111212221221111111121222112212211111111111111111111111", "positions_angstrom": [[7.857, 1.345, 13.419], [0.514, 7.755, 8.256], [7.578, 5.099, 6.294], [5.448, 2.96, 7.649], [10.362, 9.327, 10.462], [6.96, 9.418, 6.077], [10.622, 7.432, 15.198], [7.473, 5.671, 15.199], [2.689, 0.485, 9.731], [1.35, 4.02, 5.71], [3.734, 4.087, 15.125], [0.034, 3.964, 6.694], [1.254, 1.137, 10.058], [4.962, 10.095, 13.014], [3.249, 5.728, 5.94], [6.077, 6.374, 8.548], [7.47, 6.648, 5.721], [9.994, 6.555, 10.09], [10.294, 0.428, 10.285], [3.808, 7.034, 6.704], [5.287, 3.186, 11.314], [5.732, 4.583, 12.032], [5.039, 7.69, 5.876], [9.425, 1.045, 13.16], [1.77, 4.721, 11.732], [9.627, 1.202, 11.526], [6.378, 2.069, 10.6], [5.405, 6.152, 11.496], [6.71, 7.757, 7.981], [0.316, 5.029, 7.886], [6.519, 0.616, 9.993], [3.796, 0.66, 12.584], [4.504, 6.445, 8.078], [2.979, 3.756, 7.781], [9.907, 10.08, 13.644], [3.424, 0.069, 11.099], [9.415, 7.735, 12.348], [4.164, 3.02, 8.606], [10.405, 7.791, 11.138], [10.27, 2.096, 14.128], [4.05, 3.232, 5.458], [2.041, 6.016, 9.478], [5.555, 2.891, 6.042], [1.169, 6.164, 15.32], [9.461, 0.794, 8.888], [3.743, 1.508, 9.014], [9.966, 0.881, 7.359], [6.514, 9.84, 10.915], [0.534, 10.145, 7.046], [2.902, 4.169, 6.19], [2.411, 9.718, 8.786], [6.23, 6.238, 10.115], [6.595, 4.036, 5.53], [4.413, 2.215, 12.279], [0.008, 2.388, 7.082], [7.287, 9.228, 13.504], [5.772, 7.551, 12.277], [3.839, 6.312, 11.336], [0.493, 4.661, 15.233], [0.559, 6.25, 8.897], [9.084, 4.483, 6.129], [6.134, 9.122, 12.428], [1.488, 8.949, 7.7], [4.506, 3.738, 10.002], [8.576, 0.774, 6.549], [6.12, 1.372, 5.867], [6.996, 5.216, 7.83], [7.029, 0.372, 6.803], [2.253, 6.088, 11.109], [2.605, 8.134, 6.814], [6.599, 0.377, 8.428], [6.583, 7.89, 6.357], [2.119, 1.685, 18.518], [6.165, 0.176, 18.111], [7.118, 5.364, 24.1], [2.199, 0.116, 22.294], [7.622, 1.707, 18.58], [3.31, 8.863, 22.576], [9.276, 5.322, 20.255], [9.976, 3.615, 22.096], [8.421, 4.533, 15.86], [5.001, 3.625, 19.878], [3.688, 7.233, 18.405], [10.192, 3.395, 19.983], [4.676, 1.866, 24.065], [2.292, 8.727, 18.961], [0.724, 0.113, 23.682], [4.729, 0.117, 22.1], [9.924, 1.866, 24.056], [3.313, 1.866, 22.585], [8.56, 5.364, 22.572], [9.923, 5.369, 24.052], [7.12, 8.859, 24.101], [8.791, 1.854, 20.368], [1.867, 1.864, 24.108], [5.975, 0.11, 23.685], [4.726, 3.613, 22.101], [3.555, 8.783, 20.497], [3.6, -0.09, 18.626], [7.445, 3.612, 22.294], [5.119, 7.221, 19.927], [5.973, 7.111, 23.679], [8.981, 7.561, 18.333], [5.974, 3.612, 23.686], [8.562, 1.863, 22.578], [9.165, 3.233, 18.226], [6.08, 5.364, 20.047], [2.196, 3.614, 22.295], [7.845, 6.163, 13.734], [3.557, 1.856, 17.022], [9.974, 7.113, 22.089], [7.446, 0.112, 22.291], [1.216, 6.871, 19.154], [8.839, 8.909, 20.561], [2.494, 5.419, 18.615], [0.721, 3.614, 23.684], [7.568, 8.807, 17.547], [3.31, 5.366, 22.579], [1.866, 5.366, 24.102], [9.978, 0.118, 22.094], [1.462, 7.474, 11.519], [4.724, 7.111, 22.095], [7.119, 1.86, 24.105], [5.091, 0.107, 20.044], [0.788, 1.653, 20.086], [1.093, 10.321, 18.238], [10.074, -0.016, 19.942], [6.177, 1.843, 20.143], [3.553, 2.054, 20.161], [6.218, 7.388, 18.15], [0.838, 8.949, 20.336], [0.721, 7.113, 23.676], [1.356, 3.78, 18.877], [2.193, 7.114, 22.284], [4.676, 8.862, 24.051], [8.56, 8.863, 22.571], [4.543, 0.053, 16.756], [8.622, 9.484, 15.861], [7.444, 7.113, 22.283], [1.868, 8.861, 24.101], [9.995, 7.318, 20.034], [9.925, 8.864, 24.046], [4.674, 5.366, 24.056], [4.085, 4.28, 18.048], [2.628, 0.854, 13.626], [2.37, 6.346, 14.259], [9.768, 3.017, 16.063], [3.49, 5.299, 20.413], [8.856, 7.96, 14.249], [3.078, 9.252, 16.256], [2.023, 3.5, 13.669], [5.968, 9.31, 15.964], [8.228, 1.667, 16.316], [6.09, 8.941, 20.222], [4.207, 6.988, 15.812], [0.889, 10.243, 15.594], [7.229, 0.362, 15.066], [1.989, 6.166, 16.745], [6.336, 3.25, 18.071], [7.751, 7.09, 16.004], [0.848, 2.002, 16.786], [6.009, 5.172, 15.711], [7.687, 5.414, 18.192], [5.544, 1.443, 15.51], [8.689, -0.056, 18.454], [4.928, 3.305, 16.358]]}, "run_times": ["melt and quench of 2 cells with the learned potential PET-MAD, 64 runs (166 atoms): 3,029 to 5,940 s each on 4 vCPUs (AMD EPYC, Intel Xeon).", "r²SCAN relaxation, 128 runs (166 atoms): 300 to 3,095 s each on 16 vCPUs (AMD EPYC, Intel Xeon).", "HSE06 single point, 4 runs (166 atoms): 790 to 1,558 s each on 16 vCPUs (AMD EPYC, Intel Xeon)."]}